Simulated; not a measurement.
{"formula": "Pd4Au3Ga2", "space_group": "C2/m", "property": "Mössbauer parameters", "of": {"nucleus": "197Au"}, "method": {"name": "r²SCAN", "program": "dft", "known_error": "Those of linear gold(I) were 11 to 38% too small, and those of square-planar gold(III) up to 1.9 mm/s off, most of all where the measured one is near zero."}, "notes": ["Spin–orbit coupling is left out, which can move the gradients at and beside Au. In our tests it moved some heavy elements' by next to nothing, and Bi's in Bi₂Se₃ by over half."], "values": {"sites": {"Au1": {"isomer_shift_mm_per_s": null, "quadrupole_splitting_mm_per_s": 1.61, "Vzz_1e21_V_per_m2": 15.0, "asymmetry": 0.22, "Vzz_axis": "along b"}, "Au2": {"isomer_shift_mm_per_s": null, "quadrupole_splitting_mm_per_s": -0.71, "Vzz_1e21_V_per_m2": -6.64, "asymmetry": 0.12, "Vzz_axis": "along its bonds to Au and Pd"}}}, "structure": {"cell": {"a": 8.57, "b": 3.881, "c": 8.678, "beta": 99.15}, "sites": [["Pd", "4i", 0.0181, 0, 0.3151], ["Pd", "4i", 0.3175, 0, 0.1198], ["Au", "2a", 0, 0, 0], ["Au", "4i", 0.3427, 0, 0.4469], ["Ga", "4i", 0.33, 0, 0.7834]], "relaxed_in": "r²SCAN", "starting_structure": "a calculated one from the Alexandria database"}, "ground_state": {"method": "r²SCAN", "program": "dft", "energy_above_hull_meV_per_atom": 79, "magnetic_order": "none"}, "notes_on_the_results": {"notes": ["The parameters are for atoms at rest. Velocities are for the γ ray of 77.3 keV. The splitting has the sign of eQVzz, for the ground level's tabulated quadrupole moment Q of +547 mb (Stone, IAEA, INDC(NDS)-0833, 2021). A site's number counts its element's sites in the structure's order.", "At Au1 the isomer shift comes out as +1.07 mm/s.", "At Au2 the isomer shift comes out as +0.85 mm/s.", "By Löwdin's projections in the DFT code, Au1's d orbitals hold 9.68 electrons, and dxy + dx²−y² − (dxz + dyz)/2 − dz² is −0.02, with z along the axis of Vzz; Au2's d orbitals hold 9.71 electrons, and dxy + dx²−y² − (dxz + dyz)/2 − dz² is +0.01, with z along the axis of Vzz. These counts move charge from anions to cations, so they compare only between sites with like neighbours, and to about 0.03 electron. A positive imbalance makes Vzz more positive, but uneven p orbitals, which aren't counted, often outweigh it.", "The isomer shift is against a source in Pt, from the density at the nucleus by a straight line that is fitted to the measured shifts of 12 sites. It misses those by nearly a fifth of their range, so the shift isn't given as a value."]}, "run_times": {"this_property": ["r²SCAN single point with electric field gradients (9 atoms, 2,880 k-points): 87 s on 16 vCPUs (Intel Xeon).", "r²SCAN single point with electric field gradients on a coarser k-mesh as a check (9 atoms, 1,296 k-points): 64 s on 4 vCPUs (Intel Xeon).", "r²SCAN single point (9 atoms, 588 k-points): 24 s on 16 vCPUs (Intel Xeon).", "Together these used 34 vCPU-minutes."]}}